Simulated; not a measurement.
{"formula": "YFe6Sn6", "space_group": "P6/mmm", "property": "Bader charges", "method": {"name": "r²SCAN, with Bader's analysis of the density", "program": "our DFT code", "known_error": "In our tests on over 100 crystals, our DFT code's and VASP's mean charges of an element differed by 0.01 e in the median, and by about 0.3 e at most, in perchlorates, where our DFT code's match a calculation with all the electrons."}, "notes": ["Sites are numbered by element in the order of the structure's list, and are given only where an element's atoms differ by 0.05 e or more.", "A Bader charge is not an oxidation state: in a salt it's usually smaller, and in an alloy it also counts how the atoms share the space.", "Our own script averages the atoms' charges, and gives any maximum of the density on a bond between two like atoms of a non-metal or metalloid to those atoms.", "Electrons between the atoms, as in an electride, count as an atom's unless the density has a maximum there.", "The values leave out spin–orbit coupling.", "The remaining notes are on the crystal's structure and ground state.", "r²SCAN puts the magnetic metals Cr, Fe and Co too low in energy beside many of their compounds, so one that has been made can seem unstable, most of all where that element is among its competing phases. r²SCAN puts grey tin, the reference for Sn, about 0.1 eV per atom too far below white tin, the metal (against the real difference in Mehl et al., arXiv:2010.07168). So a metal's formation energy can be about 0.1 eV too high for each Sn atom, as our fit to measured intermetallics also finds, with a wide scatter. That changes its energy above the hull only where elemental Sn is a competing phase.", "r²SCAN can give a metal moments that are too large, or that the real one lacks, and can choose the wrong order."], "values": {"mean_charges_e": {"Y": 1.52, "Fe": 0.01, "Sn": -0.26}, "charges_of_unlike_sites_e": {"Sn1": -0.52, "Sn2": 0.0, "Sn3": -0.27}, "mean_basin_volumes_Å3": {"Y": 15.4, "Fe": 13.7, "Sn": 21.7}}, "structure": {"cell": {"a": 5.421, "c": 8.954}, "sites": [["Y", "1a", 0, 0, 0], ["Fe", "6i", 0.5, 0, 0.2474], ["Sn", "2c", "1/3", "2/3", 0], ["Sn", "2d", "1/3", "2/3", 0.5], ["Sn", "2e", 0, 0, 0.3367]], "relaxed_in": "r²SCAN", "starting_structure": "a guess, made by putting other elements into another crystal's structure, and relaxing or resizing it with learned potentials"}, "ground_state": {"method": "r²SCAN", "program": "our DFT code", "energy_above_hull_meV_per_atom": 71, "magnetic_order": "antiferromagnetic"}, "run_times": {"this_property": ["Our DFT code, r²SCAN single point with Bader charges (13 atoms, 486 k-points, spin-polarised): 92 s on 16 vCPUs (Intel Xeon)."]}}